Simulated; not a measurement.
{"formula": "Rb3BiSe3", "space_group": "P2_13", "property": "spin–orbit splittings at the band edges", "method": {"name": "r²SCAN with spin–orbit coupling", "program": "dft", "known_error": "In our tests on 11 semiconductors with no atom heavier than tellurium, r²SCAN's split-off energies were typically 5% under the measured ones (in Carrier and Wei, arXiv:cond-mat/0403409), while its gaps are usually too narrow, and its spin splittings have had only one test against measurement (Sakano et al., arXiv:1205.3005)."}, "notes": ["The bands, and so the gap, were made self-consistent with spin–orbit coupling, with no atom moved.", "Coordinates of k are in the reciprocal axes of the conventional cell.", "The remaining notes are on the crystal's structure and ground state.", "Without spin–orbit coupling, the gap in r²SCAN+rVV10 of a compound of Pb, Bi or Po can be far wider than the real one, as it is in PbTe and Bi₂Te₃.", "With spin–orbit coupling a gap in r²SCAN+rVV10 is usually too narrow, so it needn't be nearer the real one than the gap without."], "caution": "The crystal's structure or ground state is in some doubt; see the notes after the results.", "values": {"r²SCAN_gap_without_the_coupling_eV": 2.43, "r²SCAN_gap_with_the_coupling_eV": 2.09, "valence_top_at": "near k = (0.17, 0.17, 0)", "conduction_bottom_at": "near k = (0.46, 0, 0)", "valence_spin_splitting_meV": 17, "conduction_spin_splitting_meV": 6, "conduction_spin_splitting_coefficient_α_eV_Å": 0.12}, "structure": {"cell": {"a": 10.08}, "sites": [["Rb", "4a", 0.07, 0.07, 0.07], ["Rb", "4a", 0.3141, 0.3141, 0.3141], ["Rb", "4a", 0.8239, 0.8239, 0.8239], ["Bi", "4a", 0.5343, 0.5343, 0.5343], ["Se", "12b", 0.0015, 0.2177, 0.3893]], "relaxed_in": "r²SCAN+rVV10", "starting_structure": "a calculated one from the Materials Project"}, "ground_state": {"method": "r²SCAN+rVV10", "program": "dft", "energy_above_hull_meV_per_atom": 0, "magnetic_order": "none"}, "notes_on_the_results": {"notes": ["Without the coupling, neither edge is a threefold level that lies clear of the other bands, so no split-off energy is given.", "Spins at the valence edge: the band's two branches lie 17 meV apart. The edge lies 0.147 Å⁻¹ from Γ, where time reversal makes them meet, and 11 meV higher than the band there. At Γ the level is fourfold, or nearly, so no one linear coefficient describes it.", "Spins at the conduction edge: the band's two branches lie 6.2 meV apart. The edge lies 0.026 Å⁻¹ from X, where time reversal makes them meet, and 1.5 meV lower than the band there. Near X they part by 2αk, with a linear coefficient α of 0.12 eV Å along [1 0 0] and next to nothing across it. The spins keep mostly to one axis, along [1 0 0]. Their component along it makes up 100% of their squared length, with each direction of k weighted by its splitting squared. The points that are equivalent to it, or nearly, have other axes, and over them all the share is 33%. Rashba's pattern makes up 0% of the spins' squared length, with the same weights.", "The remaining notes are on the crystal's structure and ground state.", "The ground state's band edges weren't searched for again with spin–orbit coupling, so its gap with that may be too wide."]}, "run_times": {"this_property": ["r²SCAN single point (28 atoms, 3×3×3 k-mesh): 24 s on 4 vCPUs (AMD EPYC).", "r²SCAN single point (28 atoms, 54 k-points): 17 s on 16 vCPUs (AMD EPYC).", "r²SCAN single point with band energies, 3 runs (28 atoms, 3×3×3 k-mesh): from 25 s (bands at 14 k-points) to 44 s (bands at 13 k-points) on 16 vCPUs, summing to 1.7 min.", "r²SCAN+SOC single point with band energies (28 atoms, 3×3×3 k-mesh, with a search for the band edges over many further k-points): 3.8 min on 16 vCPUs (AMD EPYC).", "Together these used 93 vCPU-minutes."]}}